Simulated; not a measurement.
{"formula": "TiMnIr2", "space_group": "Fm-3m", "property": "plasma frequency and Fermi velocity", "method": {"name": "r²SCAN", "program": "The DFT code and BoltzTraP2 26.3.1", "known_error": "In our tests on 28 metals, its plasma frequencies missed the measured ones by 13% in the median and were mostly too high, most of all in the magnets Fe and FeSn, at 1.7 and 2.6 times the measured."}, "notes": ["BoltzTraP2 interpolated the bands from 286 irreducible k-points. The sums over the Fermi surface are at 300 K, without spin–orbit coupling. The plasma frequency is Drude's, unscreened. All electrons are taken to have one mean free path λ, which isn't calculated. Correlations that make electrons heavier are left out.", "These are the figures of the magnetic order that is given, and can change much with that order.", "The remaining notes are on the crystal's structure and ground state.", "r²SCAN can give a metal moments that are too large, or that the real one lacks, and can choose the wrong order."], "caution": "The crystal's structure or ground state is in some doubt; see the notes after the results.", "structure": {"cell": {"a": 6.142}, "sites": [["Ti", "4a", 0, 0, 0], ["Mn", "4b", 0.5, 0.5, 0.5], ["Ir", "8c", 0.25, 0.25, 0.25]], "relaxed_in": "r²SCAN", "starting_structure": "a calculated one from the Alexandria database"}, "values": {"plasma_frequency_eV": 2.57, "rms_fermi_velocity_1e5_m_per_s": 5.74, "resistivity_times_mean_free_path_1e-16_ohm_m2": 46.3, "spin_polarisation_of_current_percent": 48}, "ground_state": {"method": "r²SCAN", "program": "dft", "energy_above_hull_meV_per_atom": 0, "magnetic_order": "ferromagnetic"}, "notes_on_the_results": {"notes": ["The mean plasma frequency is 2.21 eV for the majority spin and 1.31 eV for the minority spin, which add in squares. In these sums the two spins have 0.07 and 0.05 states per eV and atom, with root-mean-square velocities of 6.42 and 4.57 × 10⁵ m/s. With one relaxation time, the current's spin polarisation is 48%, in favour of the majority spin.", "The remaining notes are on the crystal's structure and ground state.", "Learned potentials relaxed some other structures of this formula and put them higher, and DFT didn't calculate them, so one may still be lower."]}, "run_times": {"this_property": ["r²SCAN single point with band energies, 5 runs (4 atoms, 15×15×15 k-mesh, spin-polarised): from 20 s (bands at 56 k-points) to 29 s (bands at 320 k-points) on 4 vCPUs (Intel Xeon), summing to 2.1 min.", "BoltzTraP2, band interpolation and Boltzmann transport, 3 runs (4 atoms, 9 bands): from 11 s (286 irreducible k-points) to 13 s (56 irreducible k-points) on 4 vCPUs (AMD EPYC), summing to 36 s.", "Together these used 11 vCPU-minutes."]}}